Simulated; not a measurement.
{"formula": "HfZrSeS5", "space_group": "Pm", "property": "Seebeck coefficient against doping and temperature", "of": {"carriers": "holes"}, "method": {"name": "Boltzmann equation at a constant relaxation time, on HSE06's bands with spin–orbit coupling, as our own script fitted them to its levels and r²SCAN's", "program": "The DFT code and BoltzTraP2 26.3.1", "known_error": "In our only tests with gaps over 1 eV in r²SCAN, on three oxides and TiCoSb, whose gaps reach 2.2 eV, it fell short of all 14 measured coefficients, typically by a third. Our checks add no k-points between the lines that a note describes, so a value can occasionally be off by several times what they show, above all where many bands cross near an edge, as in a supercell."}, "notes": ["Each mass is that of one parabolic band with as many holes and the same conductivity or Seebeck coefficient.", "While one sign of carrier conducts, the coefficient depends on how the relaxation time changes with energy, and not on its length. The second set of values has scattering in proportion to the density of states, which in doped crystals missed measurements by more, nearly always falling short, and sometimes had the wrong sign.", "The highest power factor is sought among the dopings of 10¹⁷ to 10²¹ per cm³ that give the coefficient the carriers' own sign, and leave the Fermi level within 0.5 eV of the gap.", "Doping only moves the Fermi level in the static crystal's bands, which is crude at 10²¹ per cm³. Phonon drag and polarons are left out, and whether the crystal can be so doped or so heated isn't calculated.", "The remaining notes are on the crystal's structure and ground state.", "The gap in r²SCAN+rVV10 is typically 20 to 30% too narrow, by our tests."], "caution": "Some of these results are doubtful; see the notes after them.", "values": {"net_doping_per_cm3": [1e+18, 1e+19, 1e+20, 1e+21], "seebeck_coefficient_microvolt_per_K": {"300 K": [576, 379, 194, 47], "600 K": [662, 464, 268, 90], "900 K": [708, 509, 312, 128]}, "seebeck_coefficient_with_scattering_by_density_of_states_microvolt_per_K": {"300 K": [513, 317, 138, 45], "600 K": [618, 420, 230, 70], "900 K": [668, 470, 275, 91]}, "seebeck_coefficient_by_axis_microvolt_per_K": {"best conducting": {"300 K": [584, 387, 201, 50], "600 K": [668, 470, 274, 91], "900 K": [711, 512, 315, 127]}, "second": {"300 K": [546, 349, 162, 29], "600 K": [630, 432, 238, 91], "900 K": [689, 492, 297, 134]}, "third": {"300 K": [537, 339, 148, -6], "600 K": [606, 407, 211, 50], "900 K": [670, 472, 278, 147]}}, "conductivity_over_relaxation_time_1e18_per_ohm_m_s": {"300 K": [0.035, 0.35, 3.4, 26], "600 K": [0.03, 0.3, 2.9, 24], "900 K": [0.026, 0.26, 2.6, 22]}, "conductivity_over_relaxation_time_by_axis_1e18_per_ohm_m_s": {"best conducting": {"300 K": [0.086, 0.86, 8.4, 71], "600 K": [0.078, 0.77, 7.6, 67], "900 K": [0.07, 0.7, 6.9, 61]}, "second": {"300 K": [0.011, 0.11, 0.96, 4.0], "600 K": [0.0072, 0.072, 0.67, 4.3], "900 K": [0.0056, 0.056, 0.54, 4.2]}, "third": {"300 K": [0.0083, 0.081, 0.69, 2.0], "600 K": [0.0047, 0.047, 0.42, 1.8], "900 K": [0.0033, 0.032, 0.31, 1.9]}}, "undoped_seebeck_coefficient_microvolt_per_K": {"900 K": -271}, "undoped_seebeck_coefficient_with_scattering_by_density_of_states_microvolt_per_K": {"900 K": -503}, "undoped_seebeck_coefficient_by_axis_microvolt_per_K": {"best conducting": {"900 K": 27}, "second": {"900 K": -1005}, "third": {"900 K": 434}}, "undoped_conductivity_over_relaxation_time_1e18_per_ohm_m_s": {"900 K": 0.00023}, "undoped_conductivity_over_relaxation_time_by_axis_1e18_per_ohm_m_s": {"best conducting": {"900 K": 0.00048}, "second": {"900 K": 0.00021}, "third": {"900 K": 1.6e-05}}, "undoped_carriers_of_each_sign_per_cm3": {"900 K": 3400000000000000.0}, "fermi_level_below_the_valence_band_top_eV": {"300 K": [-0.11, -0.05, 0.02, 0.17], "600 K": [-0.27, -0.15, -0.03, 0.16], "900 K": [-0.46, -0.28, -0.1, 0.14]}, "conductivity_mass_in_electron_masses": {"300 K": [0.8, 0.8, 0.84, 1.1], "600 K": [0.94, 0.95, 0.97, 1.2], "900 K": [1.1, 1.1, 1.1, 1.3]}, "seebeck_mass_in_electron_masses": {"300 K": [1.9, 1.9, 2.0, 1.6], "600 K": [1.8, 1.8, 1.8, 1.6], "900 K": [1.8, 1.8, 1.7, 1.6]}, "highest_power_factor_over_relaxation_time_1e10_W_per_m_K2_s": {"300 K": 13, "600 K": 27, "900 K": 39}, "doping_at_that_power_factor_per_cm3": {"300 K": 2e+20, "600 K": 3e+20, "900 K": 6e+20}, "seebeck_coefficient_at_that_power_factor_microvolt_per_K": {"300 K": 145, "600 K": 169, "900 K": 171}, "gap_of_these_bands_eV": 1.76}, "structure": {"cell": {"a": 5.131, "b": 3.636, "c": 9.22, "beta": 97.88}, "sites": [["Hf", "1a", 0, 0, 0], ["Zr", "1b", 0.4267, 0.5, 0.6975], ["Se", "1a", 0.1695, 0, 0.504], ["S", "1a", 0.4755, 0, 0.9024], ["S", "1a", 0.6064, 0, 0.5358], ["S", "1b", 0.246, 0.5, 0.1679], ["S", "1b", 0.8415, 0.5, 0.171], ["S", "1b", 0.9516, 0.5, 0.7989]], "relaxed_in": "r²SCAN+rVV10", "starting_structure": "a calculated one, made by putting other elements into a structure from the Materials Project or the Crystallography Open Database and relaxing it with the learned potential PET-OMat"}, "ground_state": {"method": "r²SCAN+rVV10", "program": "dft", "energy_above_hull_meV_per_atom": 10, "magnetic_order": "none"}, "notes_on_the_results": {"notes": ["The bands are r²SCAN's, corrected by a fit to HSE06's own levels at 49 k-points. Near the edges the fit misses a point that is left out of it by about 2 meV, on average.", "The bands have a gap of 1.76 eV, against a gap of 1.27 eV in r²SCAN with spin–orbit coupling.", "Within 0.3 eV of their top, the valence bands have maxima at a point near k = (0.18, 0, 0.08) (2 valleys) and at Γ (one valley, 0.22 eV lower). Here k is in the reciprocal axes of the conventional cell. Valleys with a barrier of under 15 meV between them count as one. Where two bands cross, the interpolation can make the crossing look like a valley.", "The sums count the calculated bands' states within 1.2 eV of the band edges, with BoltzTraP2's limit on the Fermi function's argument (fd._FD_XMAX) set to 60. For the second set, our script finds the mean squared velocity at each energy in bins of 0.005 meV, on up to eight randomly shifted k-meshes.", "BoltzTraP2 interpolated the bands from 1,592 k-points that symmetry leaves distinct, and misses further points near the edges by about 1 meV. The crystal's lattice planes lie up to 9.1 Å apart, so each k-point near a band edge was put on a line of 16 across the zone, at right angles to those planes. As a check, the sums were repeated with lines of half as many, and with a Fourier series that is smoother from one line to the next, each time with other random shifts. That changes the given tables of Seebeck coefficients and conductivities by 1% or less, with a coefficient's size taken as at least 86 μV/K and at most 500.", "The undoped values hang on the gap, and the coefficient above all on the assumption that electrons and holes have the same relaxation time. At 900 K they hold only for a perfect crystal, since a real one's defects can outnumber so few carriers. At 300 and 600 K so few carriers cross the gap that they aren't given.", "The values without an axis are for grains of all orientations side by side. In so low a symmetry the axes are the conductivity's principal ones, which are found anew at each doping and temperature. It can conduct under 5% as well along the third as it does at best, so the coefficient there is of little use.", "The remaining notes are on the crystal's structure and ground state.", "The crystal's relaxation moved far from the starting structure."]}, "run_times": {"this_property": ["r²SCAN single point, 2 runs (8 atoms): 8 s (60 k-points) and 24 s (224 k-points) on 4 vCPUs (AMD EPYC).", "r²SCAN single point with band energies, 3 runs (8 atoms, 60 k-points): from 12 s (bands at 30 k-points) to 32 s (bands at 136 k-points) on 4 vCPUs (AMD EPYC), summing to 57 s.", "r²SCAN+SOC single point with band energies, 7 runs (8 atoms, 60 k-points): from 10 s (bands at 12 k-points) to 61 s (bands at 128 k-points) on 16 vCPUs, summing to 3.5 min.", "Gaussian-process model of a hybrid's correction to the bands, 3 runs: 4 s each on 4 vCPUs (AMD EPYC), summing to 12 s.", "HSE06+SOC single point with band energies, 2 runs (8 atoms, 30 k-points, light settings): 52 s (bands at 16 k-points) and 2.6 min (bands at 21 k-points) on 16 vCPUs.", "r²SCAN+SOC single point with band energies, 7 runs (8 atoms, 60 k-points, bands at 156 k-points): 70 to 86 s each on 16 vCPUs (Intel Xeon), summing to 8.9 min.", "BoltzTraP2, band interpolation and Boltzmann transport, 3 runs (8 atoms, 20 bands): from 39 s (819 irreducible k-points) to 59 s (1,592 irreducible k-points) on 4 vCPUs (AMD EPYC), summing to 2.4 min.", "BoltzTraP2, band interpolation and search for valleys (8 atoms, 20 bands, 506 irreducible k-points): 9 s on 4 vCPUs (AMD EPYC).", "Together these used 4.5 vCPU-hours."]}}